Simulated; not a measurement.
{"material": "amorphous Si₂₂Ge₁₉Te₅₉", "family": "selector and phase-change alloys", "design": {"base": "Te", "second": "Ge", "second_percent": 19, "third": "Si", "third_percent": 22, "fourth": null, "fourth_percent": 0}, "nominal_atomic_percent": {"Ge": 19.0, "Si": 22.0, "Te": 59.0}, "method": "A learned potential (a NEP) cooled 6 melts of about 100 atoms (starting temperature 1200 K) at 0.7 K/ps, under 0.3 GPa, and another, PET-MAD, annealed them. r²SCAN+rVV10 then relaxed each glass's atoms and volume at 0 K. The melts were cooled under a load, which was chosen to bring six trial glasses near their measured densities. So fast a quench leaves more disorder than a real glass has, and the composition may really crystallise or unmix. The cells were relaxed in r²SCAN+rVV10 at one k-point, without spin, first by VASP and then more tightly by our DFT code, which moved a cell's atoms by up to 0.23 Å. The density, the neighbours, the spectrum and HSE06's levels are our DFT code's, of the cells as it left them. The moduli, the formation energy and any dielectric constant are VASP's, of the cells as VASP had left them. A cell counts as relaxed if no force is over 0.15 eV/Å. A learned potential proposes how the ions follow a strain or a field, and directions in which it slides are pinned. That can leave one cell's modulus a fifth too high. The moduli are Voigt's averages, an upper bound. Neighbours are counted within 0.4 Å of the sum of their covalent radii but not across four-membered rings, and their means are over the atoms. The mean bond length averages each kind of bond's median. The formation energy is from the elements' crystals and molecules, whose runs had their own cutoff and k-meshes, with no correction. The electrons' responses are plain r²SCAN's. The spectrum is our DFT code's, of independent electrons on a 2×2×2 mesh, with the empty bands raised by HSE06's shift. Tauc's line is fitted where α is 100,000 to 400,000 per cm. The index is at 1550 nm, from that spectrum alone. The index leaves out the defects' absorption, below the Tauc gap or under 0.25 eV in r²SCAN. From that cut up to the foot of the range of Tauc's fit, or to 0.2 eV above the cut if that is higher, ε₂ is capped by a curve of Tauc's form, (1 − cut/E)², which is scaled to meet the spectrum there, so that ε₂ falls to zero with no step. That shape is a choice. The index's standard error holds the cut and the cap still. A nearly gapless cell's index can be a fifth from the others'. The gap between a cell's HSE06 levels is left out where its gap at Γ in r²SCAN+rVV10 is under 0.25 eV, as such a cell may have a lower state with spin. In plain r²SCAN the mean gap of the cells whose HSE06 gaps are given is 0.51 eV at Γ, but 0.36 eV on the spectrum's mesh, so a gap at Γ can overstate a cell's band gap.", "check_against_measurements": {"summary": "Against measurements on chalcogenide films and glasses, this method's mean error, and its root-mean-square error in a change, were: density 3% low and 4% (32 cases, and 1 with no value); Young's modulus 14% low and 20% (32 cases); index 7% high and 11% (18 cases); dielectric constant κ 4% high and 24% (8 cases, and 2 with no value); Tauc gap 22% low and 29% (27 cases). Over amorphous materials of all sorts, they were 1% high and 2% for 50 bond lengths, and 1% high and 13% for 53 coordination numbers. Between like materials the Tauc gap did no better than predicting no change. There were too few cases to judge dielectric constant κ. No formation energy or thermal conductivity was compared. The check didn't have the cap on the spectrum, or our DFT code's relaxation, spectra and levels, so the errors with those are untested.", "properties": {"density": {"bar": "met", "least_change_taken_as_resolved": "10%"}, "Young's modulus": {"bar": "missed, with an error in a change of 20%, against a bar of 13% and 44% for predicting no change", "least_change_taken_as_resolved": "22%"}, "refractive index": {"bar": "missed, with an error in a change of 11%, against a bar of 3.5% and 22% for predicting no change", "least_change_taken_as_resolved": "13%"}, "mean bond length": {"bar": "missed, with an error in a change of 2.7% among films, against a bar of 2% and 22% for predicting no change", "least_change_taken_as_resolved": "4%"}, "mean coordination number": {"bar": "missed, with an error in a change of 13% (15% among films), against a bar of 10% and 69% for predicting no change", "least_change_taken_as_resolved": "17%"}}, "failed": {"Tauc gap, between like materials": "an error in a change of 29%, against a bar of 9% and 24% for predicting no change"}}, "density_g_per_cm3": {"mean": 4.736, "standard_error": 0.048, "cells": 6}, "youngs_modulus_gpa": null, "refractive_index": {"mean": 3.388, "standard_error": 0.052, "cells": 6}, "static_dielectric_constant": {"mean": 15.0, "standard_error": 0.504, "cells": 2}, "tauc_gap_ev": {"mean": 0.865, "standard_error": 0.056, "cells": 6}, "mean_coordination": {"mean": 2.817, "standard_error": 0.014, "cells": 6}, "mean_bond_length_angstrom": {"mean": 2.587, "standard_error": 0.006, "cells": 6}, "formation_energy_ev_per_atom": {"mean": 0.038, "standard_error": 0.003, "cells": 6}, "reuss_lower_bound_on_youngs_modulus_gpa": null, "neighbours": {"Ge": {"Ge": {"number": 0.421, "median_distance_angstrom": 2.568}, "Si": {"number": 0.184, "median_distance_angstrom": 2.449}, "Te": {"number": 2.877, "median_distance_angstrom": 2.69}}, "Si": {"Ge": {"number": 0.159, "median_distance_angstrom": 2.449}, "Si": {"number": 0.742, "median_distance_angstrom": 2.358}, "Te": {"number": 3.106, "median_distance_angstrom": 2.533}}, "Te": {"Ge": {"number": 0.927, "median_distance_angstrom": 2.69}, "Si": {"number": 1.158, "median_distance_angstrom": 2.533}, "Te": {"number": 0.073, "median_distance_angstrom": 2.793}}}, "spectrum": {"note": "Near and below the gap it includes the defect states that so fast a quench leaves. There one cell's transition can dominate, and so coarse a mesh can exaggerate it. Points that those lowest transitions dominate are left out.", "photon_energy_ev": [0.9, 1.4, 1.9, 2.4, 2.9, 3.4, 3.9], "epsilon_2": [1.609, 3.731, 6.166, 8.277, 9.738, 10.847, 11.647]}, "each_cells_hse06_gap_between_levels_at_gamma_ev": [0.55, 1.095, 0.835, 0.396, null, 0.932], "hse06_shift_of_the_spectrum_ev": 0.333, "each_cells_refractive_index": [3.302, 3.365, 3.38, 3.525, 3.535, 3.207], "notes_on_the_results": {"why_null": "Values of youngs_modulus_gpa and reuss_lower_bound_on_youngs_modulus_gpa that aren't known to be sound are left out.", "remarks": ["Cell 1 gave no response to a field. As VASP had left it, its gap in r²SCAN is under 0.25 eV, which is too narrow for a finite field.", "Cell 4 gave no response to a field. As VASP had left it, its gap in r²SCAN is under 0.25 eV, which is too narrow for a finite field.", "HSE06's highest filled and lowest empty levels at Γ may be a defect's.", "HSE06's shift is how much further apart it puts the six levels on each side of the gap, on average, than r²SCAN does.", "Tauc's line is fitted to the cells' mean r²SCAN spectrum of independent electrons, raised by HSE06's shift, where α is 100,000 to 400,000 cm⁻¹.", "The cells that have a spectrum have a mean density of 4.736 g/cm³.", "The index depends on the place and the shape of its cut. With a linear ramp from 0.2 eV below the cut to 0.2 eV above it, in place of the cap, it would be 3.500."]}, "run_times": ["melt and quench on a learned NEP in LAMMPS, and an anneal on PET-MAD-S 1.6, 6 runs (100 atoms): 911 to 1,657 s each on 4 vCPUs (AMD EPYC).", "r²SCAN+rVV10 relaxation in our DFT code, 6 runs (100 atoms): 66 to 160 s each on 8 vCPUs (AMD EPYC, Intel Xeon).", "r²SCAN optical spectrum and HSE06 levels in our DFT code, 6 runs (100 atoms): 98 to 212 s each on 16 vCPUs (AMD EPYC, Intel Xeon)."]}